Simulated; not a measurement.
{"formula": "Rb2Mg3GeP4", "space_group": "C222", "property": "orbital make-up of the electronic states", "method": {"name": "r²SCAN+rVV10, with Löwdin's projections of the states", "program": "our DFT code", "known_error": "In our tests on 61 crystals, our DFT code and VASP agreed within 0.05 eV on a centre and 1 point on a share nine times in ten, but another choice of orbitals often changes a share by 10 to 60% of itself, and typically moves a centre by 0.1 eV, or by 0.3 for an early metal's d and 0.7 for a metal's p."}, "notes": ["Our DFT code projects the states on free atoms' orbitals, made orthogonal by Löwdin's method, and our own script averages over energy, so counts and shares are approximate.", "A shell's centre is the mean energy of the middle 80% of its filled states, over all its element's atoms, and its marks are the means around their 10% and 90% points. Its count includes its share of the bonds, so a formally empty shell has one too.", "Energies are from the valence-band top, and states are counted down to −17 eV. A shell may have gaps between its marks, so its centre is a mean and needn't be a level. Weight in a distant band can pull a mark far out, and the centre too.", "The shares of the highest filled and the lowest empty state are means over any states that are degenerate with them. Those within 0.3 eV can differ, since a flatter band nearby can outweigh that state.", "The rest of the states lies in shells that aren't named, such as most elements' outer s, or in no orbital, as between the atoms. Most metals' empty p shells aren't projected on, so their neighbours' counts and shares take in part of that weight.", "These states are calculated without spin–orbit coupling, which would split Rb 4p.", "The remaining notes are on the crystal's structure and ground state.", "The gap in r²SCAN+rVV10 is typically 20 to 30% too narrow, by our tests."], "values": {"filled_shells": {"Rb 4p": {"electrons_per_atom": 6.0, "centre_eV": -11.26, "lower_mark_eV": -11.4, "upper_mark_eV": -11.1}, "Ge 4s": {"electrons_per_atom": 1.3, "centre_eV": -9.4, "lower_mark_eV": -12.0, "upper_mark_eV": -6.2}, "Ge 4p": {"electrons_per_atom": 2.6, "centre_eV": null, "lower_mark_eV": null, "upper_mark_eV": -2.2}, "P 3p": {"electrons_per_atom": 4.5, "centre_eV": -1.77, "lower_mark_eV": -4.1, "upper_mark_eV": -0.4}}, "shares_within_0.3_eV_of_the_valence_band_top_percent": {"P 3p": 95, "the rest": 5}, "shares_within_0.3_eV_of_the_conduction_band_bottom_percent": {"P 3p": 37, "Ge 4s": 26, "Ge 4p": 1, "the rest": 36}, "shares_of_the_highest_filled_state_percent": {"P 3p": 96, "the rest": 3}, "shares_of_the_lowest_empty_state_percent": {"P 3p": 36, "Ge 4s": 27, "the rest": 36}}, "structure": {"cell": {"a": 5.967, "b": 14.132, "c": 5.968}, "sites": [["Rb", "4k", 0.25, 0.25, 0.256], ["Mg", "2a", 0, 0, 0], ["Mg", "2b", 0, 0.5, 0], ["Mg", "2c", 0.5, 0, 0.5], ["Ge", "2d", 0, 0, 0.5], ["P", "8l", 0.2317, 0.0987, 0.7319]], "relaxed_in": "r²SCAN+rVV10", "starting_structure": "a calculated one, made by putting other elements into a structure from the Materials Project or the Crystallography Open Database and relaxing it with the learned potential PET-OMat"}, "ground_state": {"method": "r²SCAN+rVV10", "program": "our DFT code", "energy_above_hull_meV_per_atom": 19, "magnetic_order": "none"}, "notes_on_the_results": {"notes": ["Part of Ge 4p lies far down, among the s bands, which pull its lower mark down to −9.7 eV, and can pull its centre too, which comes out at −5.10 eV, so neither is given as a value.", "The highest energy at which Rb 4p holds most of the states is −11.04 eV, and the next band begins 1.00 eV above that."]}, "run_times": {"this_property": ["Our DFT code, r²SCAN+rVV10 single point with density of states (10 atoms, 5×5×5 k-mesh, 10×10×10 k-mesh for the density of states): 23 s on 16 vCPUs (AMD EPYC)."]}}